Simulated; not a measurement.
{"material": "amorphous In₀.₆Y₀.₄O₁.₅ on GaN", "family": "amorphous insulators on GaN and silicon carbide", "design": {"channel": "GaN", "host": "In", "guest": "Y", "share": 0.4, "nitrogen": 0}, "what": "one periodic stack of amorphous In₀.₆Y₀.₄O₁.₅ and GaN(0001), with two interfaces", "formula": "Ga120In28Y18H18N120O78", "method": "Quenched from the melt with the learned potential PET-MAD, and partly relaxed in r²SCAN with the channel's inner planes held. The barriers use this stack's line-up, HSE06 edges for the channel, and dielectric-dependent PBE0 edges for the vibrating glass. The channel is two mirrored halves, whose backs are capped with hydrogen and face each other across a gap.", "check_against_measurements": {"summary": "Barriers for holes were compared with 18 photoemission values from three groups, mostly of simple oxides on GaN. A change of insulator within one group's values was 0.63 eV off, against 1.03 eV for predicting no change, but among the metal oxides alone it was hardly better than predicting no change. Barriers for electrons failed the same check (1.6 eV off, no better than no change), and oxynitrides, the interface's own dipole and the other properties are unchecked.", "properties": {"barrier for holes": {"bar": "missed, with an error in a change of 0.63 eV, where 0.5 was allowed and predicting no change gives 1.03", "least_change_taken_as_resolved": "0.65 eV"}}, "failed": {"barrier for electrons": "an error in a change of 1.63 eV, against a bar of 0.50 and 1.60 for predicting no change"}}, "known_limit": "Against 12 measured cases on GaN and SiC, ten of this method's conduction edges were within about 0.8 eV, as often high as low. MgO's was about 3 eV too low, and that of an oxide of Al and Ti 1.5 eV too high. So a change in the barrier for electrons between insulators was no better than predicting none.", "caveats": ["By our own rule, a cell is partly crystallised if its cations' strongest Bragg peak is over half a perfect crystal's. Glassy ones have 0.15 to 0.4 of it, and some lie between.", "The hybrid's gaps of these glasses can miss those of real films by about 2 eV either way. Silica's is 9.9 eV against a measured 8.9 (Afanas'ev and Stesmans, 2000), and MgO's barriers on GaN are 2.3 eV for holes and 0.1 for electrons, against a measured 1.2 and 2.8 (Supardan and colleagues, 2019)."], "quench_ps": 13.8, "partly_crystallised": false, "strongest_bragg_peak_of_the_cations": 0.348, "barriers_ev": {"electrons": -1.386, "holes": 1.985}, "r2scan_gap_at_one_k_point_ev": 1.075, "largest_force_left_ev_angstrom": 0.127, "structure_from_learned_potential": {"lattice_angstrom": [[9.567, 5.524, 0.0], [-9.567, 5.524, 0.0], [0.0, 0.0, 48.201]], "sites_fractional": [["Ga", 0.0007, 0.5023, 0.582], ["Ga", 0.1678, 0.8371, 0.5828], ["Ga", 0.9991, 0.0048, 0.5813], ["Ga", 0.1719, 0.3399, 0.5838], ["Ga", 0.3327, 0.6708, 0.5816], ["Ga", 0.3373, 0.1734, 0.5833], ["Ga", 0.5055, 0.5086, 0.5817], ["Ga", 0.6632, 0.8383, 0.5832], ["Ga", 0.4962, 0.9995, 0.5815], ["Ga", 0.6701, 0.3336, 0.5826], ["Ga", 0.8352, 0.6677, 0.5829], ["Ga", 0.8342, 0.1678, 0.5822], ["N", 0.1663, 0.6712, 0.5687], ["N", 0.3312, 0.0045, 0.569], ["N", 0.1696, 0.1722, 0.5697], ["N", 0.336, 0.5047, 0.569], ["N", 0.498, 0.8351, 0.5681], ["N", 0.5032, 0.338, 0.5694], ["N", 0.6719, 0.674, 0.569], ["N", 0.8324, 0.002, 0.5684], ["N", 0.6658, 0.1657, 0.5687], ["N", 0.8333, 0.5016, 0.5688], ["N", 0.0014, 0.8363, 0.5692], ["N", 0.0032, 0.3356, 0.5692], ["Ga", 0.1667, 0.6674, 0.5284], ["Ga", 0.3327, 0.0005, 0.5286], ["Ga", 0.1673, 0.1678, 0.5289], ["Ga", 0.3333, 0.5002, 0.5286], ["Ga", 0.5001, 0.8334, 0.5282], ["Ga", 0.5004, 0.3337, 0.5288], ["Ga", 0.6678, 0.6681, 0.5287], ["Ga", 0.8328, 0.0001, 0.5284], ["Ga", 0.6667, 0.1665, 0.5285], ["Ga", 0.8331, 0.5002, 0.5285], ["Ga", 0.0002, 0.8334, 0.5287], ["Ga", 0.0007, 0.3334, 0.5288], ["N", 0.0, 0.5, 0.5149], ["N", 0.1667, 0.8333, 0.5149], ["N", 0.0, 0.0, 0.5149], ["N", 0.1667, 0.3333, 0.5149], ["N", 0.3333, 0.6667, 0.5149], ["N", 0.3333, 0.1667, 0.5149], ["N", 0.5, 0.5, 0.5149], ["N", 0.6667, 0.8333, 0.5149], ["N", 0.5, 0.0, 0.5149], ["N", 0.6667, 0.3333, 0.5149], ["N", 0.8333, 0.6667, 0.5149], ["N", 0.8333, 0.1667, 0.5149], ["Ga", 0.0, 0.5, 0.4743], ["Ga", 0.1667, 0.8333, 0.4743], ["Ga", 0.0, 0.0, 0.4743], ["Ga", 0.1667, 0.3333, 0.4743], ["Ga", 0.3333, 0.6667, 0.4743], ["Ga", 0.3333, 0.1667, 0.4743], ["Ga", 0.5, 0.5, 0.4743], ["Ga", 0.6667, 0.8333, 0.4743], ["Ga", 0.5, 0.0, 0.4743], ["Ga", 0.6667, 0.3333, 0.4743], ["Ga", 0.8333, 0.6667, 0.4743], ["Ga", 0.8333, 0.1667, 0.4743], ["N", 0.1667, 0.6667, 0.4611], ["N", 0.3333, 1.0, 0.4611], ["N", 0.1667, 0.1667, 0.4611], ["N", 0.3333, 0.5, 0.4611], ["N", 0.5, 0.8333, 0.4611], ["N", 0.5, 0.3333, 0.4611], ["N", 0.6667, 0.6667, 0.4611], ["N", 0.8333, 1.0, 0.4611], ["N", 0.6667, 0.1667, 0.4611], ["N", 0.8333, 0.5, 0.4611], ["N", 0.0, 0.8333, 0.4611], ["N", 1.0, 0.3333, 0.4611], ["Ga", 0.1667, 0.6667, 0.4205], ["Ga", 0.3333, 1.0, 0.4205], ["Ga", 0.1667, 0.1667, 0.4205], ["Ga", 0.3333, 0.5, 0.4205], ["Ga", 0.5, 0.8333, 0.4205], ["Ga", 0.5, 0.3333, 0.4205], ["Ga", 0.6667, 0.6667, 0.4205], ["Ga", 0.8333, 1.0, 0.4205], ["Ga", 0.6667, 0.1667, 0.4205], ["Ga", 0.8333, 0.5, 0.4205], ["Ga", 0.0, 0.8333, 0.4205], ["Ga", 1.0, 0.3333, 0.4205], ["N", 0.0, 0.5, 0.4072], ["N", 0.1667, 0.8333, 0.4072], ["N", 0.0, 0.0, 0.4072], ["N", 0.1667, 0.3333, 0.4072], ["N", 0.3333, 0.6667, 0.4072], ["N", 0.3333, 0.1667, 0.4072], ["N", 0.5, 0.5, 0.4072], ["N", 0.6667, 0.8333, 0.4072], ["N", 0.5, 0.0, 0.4072], ["N", 0.6667, 0.3333, 0.4072], ["N", 0.8333, 0.6667, 0.4072], ["N", 0.8333, 0.1667, 0.4072], ["Ga", 0.0, 0.5, 0.3666], ["Ga", 0.1667, 0.8333, 0.3666], ["Ga", 0.0, 0.0, 0.3666], ["Ga", 0.1667, 0.3333, 0.3666], ["Ga", 0.3333, 0.6667, 0.3666], ["Ga", 0.3333, 0.1667, 0.3666], ["Ga", 0.5, 0.5, 0.3666], ["Ga", 0.6667, 0.8333, 0.3666], ["Ga", 0.5, 0.0, 0.3666], ["Ga", 0.6667, 0.3333, 0.3666], ["Ga", 0.8333, 0.6667, 0.3666], ["Ga", 0.8333, 0.1667, 0.3666], ["N", 0.1667, 0.6667, 0.3533], ["N", 0.3333, 1.0, 0.3533], ["N", 0.1667, 0.1667, 0.3533], ["N", 0.3333, 0.5, 0.3533], ["N", 0.5, 0.8333, 0.3533], ["N", 0.5, 0.3333, 0.3533], ["N", 0.6667, 0.6667, 0.3533], ["N", 0.8333, 1.0, 0.3533], ["N", 0.6667, 0.1667, 0.3533], ["N", 0.8333, 0.5, 0.3533], ["N", 0.0, 0.8333, 0.3533], ["N", 1.0, 0.3333, 0.3533], ["H", 0.3333, 1.0, 0.3321], ["H", 0.1667, 0.1667, 0.3321], ["H", 0.3333, 0.5, 0.3321], ["H", 0.5, 0.8333, 0.3321], ["H", 0.6667, 0.6667, 0.3321], ["H", 0.6667, 0.1667, 0.3321], ["H", 0.8333, 0.5, 0.3321], ["H", 0.0, 0.8333, 0.3321], ["H", 1.0, 0.3333, 0.3321], ["Ga", 0.0001, 0.4993, 0.9997], ["Ga", 0.1622, 0.8303, 0.9987], ["Ga", 0.0024, 0.9996, 0.001], ["Ga", 0.1694, 0.3303, 0.0015], ["Ga", 0.3333, 0.6667, 0.0002], ["Ga", 0.3439, 0.171, 0.998], ["Ga", 0.503, 0.5023, 0.9995], ["Ga", 0.6699, 0.8353, 0.0005], ["Ga", 0.5004, 0.9988, 0.0002], ["Ga", 0.6707, 0.3337, 0.0009], ["Ga", 0.8316, 0.664, 1.0], ["Ga", 0.8409, 0.167, 0.999], ["N", 0.1671, 0.6668, 0.0133], ["N", 0.332, 0.999, 0.0123], ["N", 0.1726, 0.1643, 0.0132], ["N", 0.3356, 0.5008, 0.0133], ["N", 0.501, 0.8326, 0.0133], ["N", 0.5043, 0.3363, 0.0134], ["N", 0.6681, 0.6676, 0.0138], ["N", 0.8365, 0.0005, 0.0138], ["N", 0.6698, 0.165, 0.0131], ["N", 0.8355, 0.5006, 0.0137], ["N", 0.9984, 0.8309, 0.0134], ["N", 0.0034, 0.3344, 0.0136], ["Ga", 0.1667, 0.6669, 0.0535], ["Ga", 0.3327, 0.9999, 0.053], ["Ga", 0.1679, 0.166, 0.0536], ["Ga", 0.3341, 0.5005, 0.0537], ["Ga", 0.5001, 0.8332, 0.0537], ["Ga", 0.5002, 0.3336, 0.0535], ["Ga", 0.6669, 0.6667, 0.0538], ["Ga", 0.8337, 0.0003, 0.0538], ["Ga", 0.6674, 0.1664, 0.0534], ["Ga", 0.8338, 0.5004, 0.0538], ["Ga", 1.0, 0.8328, 0.0536], ["Ga", 0.0001, 0.3335, 0.0537], ["N", 0.0, 0.5, 0.0672], ["N", 0.1667, 0.8333, 0.0672], ["N", 0.0, 0.0, 0.0672], ["N", 0.1667, 0.3333, 0.0672], ["N", 0.3333, 0.6667, 0.0672], ["N", 0.3333, 0.1667, 0.0672], ["N", 0.5, 0.5, 0.0672], ["N", 0.6667, 0.8333, 0.0672], ["N", 0.5, 0.0, 0.0672], ["N", 0.6667, 0.3333, 0.0672], ["N", 0.8333, 0.6667, 0.0672], ["N", 0.8333, 0.1667, 0.0672], ["Ga", 0.0, 0.5, 0.1078], ["Ga", 0.1667, 0.8333, 0.1078], ["Ga", 0.0, 0.0, 0.1078], ["Ga", 0.1667, 0.3333, 0.1078], ["Ga", 0.3333, 0.6667, 0.1078], ["Ga", 0.3333, 0.1667, 0.1078], ["Ga", 0.5, 0.5, 0.1078], ["Ga", 0.6667, 0.8333, 0.1078], ["Ga", 0.5, 0.0, 0.1078], ["Ga", 0.6667, 0.3333, 0.1078], ["Ga", 0.8333, 0.6667, 0.1078], ["Ga", 0.8333, 0.1667, 0.1078], ["N", 0.1667, 0.6667, 0.121], ["N", 0.3333, 1.0, 0.121], ["N", 0.1667, 0.1667, 0.121], ["N", 0.3333, 0.5, 0.121], ["N", 0.5, 0.8333, 0.121], ["N", 0.5, 0.3333, 0.121], ["N", 0.6667, 0.6667, 0.121], ["N", 0.8333, 1.0, 0.121], ["N", 0.6667, 0.1667, 0.121], ["N", 0.8333, 0.5, 0.121], ["N", 0.0, 0.8333, 0.121], ["N", 1.0, 0.3333, 0.121], ["Ga", 0.1667, 0.6667, 0.1616], ["Ga", 0.3333, 1.0, 0.1616], ["Ga", 0.1667, 0.1667, 0.1616], ["Ga", 0.3333, 0.5, 0.1616], ["Ga", 0.5, 0.8333, 0.1616], ["Ga", 0.5, 0.3333, 0.1616], ["Ga", 0.6667, 0.6667, 0.1616], ["Ga", 0.8333, 1.0, 0.1616], ["Ga", 0.6667, 0.1667, 0.1616], ["Ga", 0.8333, 0.5, 0.1616], ["Ga", 0.0, 0.8333, 0.1616], ["Ga", 1.0, 0.3333, 0.1616], ["N", 0.0, 0.5, 0.1749], ["N", 0.1667, 0.8333, 0.1749], ["N", 0.0, 0.0, 0.1749], ["N", 0.1667, 0.3333, 0.1749], ["N", 0.3333, 0.6667, 0.1749], ["N", 0.3333, 0.1667, 0.1749], ["N", 0.5, 0.5, 0.1749], ["N", 0.6667, 0.8333, 0.1749], ["N", 0.5, 0.0, 0.1749], ["N", 0.6667, 0.3333, 0.1749], ["N", 0.8333, 0.6667, 0.1749], ["N", 0.8333, 0.1667, 0.1749], ["Ga", 0.0, 0.5, 0.2155], ["Ga", 0.1667, 0.8333, 0.2155], ["Ga", 0.0, 0.0, 0.2155], ["Ga", 0.1667, 0.3333, 0.2155], ["Ga", 0.3333, 0.6667, 0.2155], ["Ga", 0.3333, 0.1667, 0.2155], ["Ga", 0.5, 0.5, 0.2155], ["Ga", 0.6667, 0.8333, 0.2155], ["Ga", 0.5, 0.0, 0.2155], ["Ga", 0.6667, 0.3333, 0.2155], ["Ga", 0.8333, 0.6667, 0.2155], ["Ga", 0.8333, 0.1667, 0.2155], ["N", 0.1667, 0.6667, 0.2288], ["N", 0.3333, 1.0, 0.2288], ["N", 0.1667, 0.1667, 0.2288], ["N", 0.3333, 0.5, 0.2288], ["N", 0.5, 0.8333, 0.2288], ["N", 0.5, 0.3333, 0.2288], ["N", 0.6667, 0.6667, 0.2288], ["N", 0.8333, 1.0, 0.2288], ["N", 0.6667, 0.1667, 0.2288], ["N", 0.8333, 0.5, 0.2288], ["N", 0.0, 0.8333, 0.2288], ["N", 1.0, 0.3333, 0.2288], ["H", 0.3333, 1.0, 0.25], ["H", 0.1667, 0.1667, 0.25], ["H", 0.3333, 0.5, 0.25], ["H", 0.5, 0.8333, 0.25], ["H", 0.6667, 0.6667, 0.25], ["H", 0.6667, 0.1667, 0.25], ["H", 0.8333, 0.5, 0.25], ["H", 0.0, 0.8333, 0.25], ["H", 1.0, 0.3333, 0.25], ["O", 0.2713, 0.3496, 0.737], ["O", 0.8461, 0.6744, 0.6217], ["O", 0.5657, 0.1602, 0.8489], ["In", 0.5081, 0.6805, 0.9393], ["O", 0.1182, 0.414, 0.7832], ["In", 0.3248, 0.6756, 0.8269], ["O", 0.518, 0.5183, 0.9615], ["O", 0.8361, 0.1764, 0.6202], ["O", 0.4966, 0.9976, 0.9619], ["O", 0.8922, 0.3681, 0.8629], ["In", 0.9986, 0.6561, 0.6449], ["O", 0.7188, 0.021, 0.8708], ["O", 0.8524, 0.1671, 0.9612], ["O", 0.4955, 0.8429, 0.9105], ["O", 0.3553, 0.6611, 0.6773], ["In", 0.6899, 0.3536, 0.8735], ["O", 0.4293, 0.7078, 0.7902], ["O", 0.1828, 0.7767, 0.6771], ["O", 0.6635, 0.3157, 0.6204], ["O", 0.0069, 0.9986, 0.9623], ["O", 0.2803, 0.6493, 0.74], ["O", 0.2682, 0.9467, 0.7359], ["O", 0.5182, 0.5238, 0.6199], ["In", 0.4104, 0.1196, 0.8177], ["O", 0.4646, 0.8512, 0.8497], ["O", 0.6802, 0.7308, 0.9092], ["O", 0.6597, 0.8516, 0.6207], ["Y", 0.7931, 0.6729, 0.878], ["In", 0.3614, 0.5334, 0.642], ["Y", 0.0051, 0.0166, 0.8221], ["In", 0.1052, 0.527, 0.8763], ["Y", 0.6506, 0.1353, 0.6441], ["O", 0.9935, 0.0054, 0.6196], ["Y", 0.6497, 0.0276, 0.8252], ["O", 0.4896, 0.0057, 0.7925], ["In", 0.0876, 0.2413, 0.7595], ["O", 0.4752, 0.9919, 0.6193], ["O", 0.0005, 0.1955, 0.8409], ["In", 0.686, 0.443, 0.7993], ["Y", 0.1567, 0.4684, 0.9389], ["O", 0.1703, 0.8416, 0.6228], ["Y", 0.3205, 0.8437, 0.936], ["O", 0.6763, 0.8368, 0.9622], ["O", 0.9015, 0.5085, 0.7933], ["Y", 0.4725, 0.0948, 0.7074], ["In", 0.8427, 0.8369, 0.9411], ["In", 0.9692, 0.6382, 0.9361], ["In", 0.9796, 0.6851, 0.8218], ["In", 0.2629, 0.2791, 0.6964], ["O", 0.2713, 0.5145, 0.8548], ["In", 0.6818, 0.1595, 0.946], ["O", 0.0056, 0.8811, 0.6671], ["O", 0.9554, 0.8392, 0.7286], ["O", 0.104, 0.0906, 0.7811], ["In", 0.5837, 0.7939, 0.8778], ["O", 0.0033, 0.501, 0.9616], ["O", 0.5754, 0.6825, 0.7266], ["In", 0.1671, 0.0253, 0.6405], ["O", 0.9731, 0.8273, 0.8522], ["O", 0.7709, 0.5749, 0.684], ["O", 0.767, 0.5233, 0.8406], ["In", 0.9055, 0.1949, 0.8791], ["O", 0.1373, 0.6401, 0.9119], ["O", 0.0765, 0.3436, 0.8995], ["In", 0.8792, 0.0935, 0.6987], ["O", 0.8231, 0.6577, 0.9614], ["O", 0.07, 0.2216, 0.681], ["O", 0.0021, 0.5034, 0.6196], ["In", 0.6962, 0.7425, 0.8068], ["In", 0.0748, 0.5631, 0.7647], ["In", 0.7634, 0.7164, 0.7093], ["O", 0.538, 0.9478, 0.7344], ["O", 0.9173, 0.7997, 0.797], ["In", 0.3463, 0.8297, 0.6457], ["O", 0.7801, 0.2158, 0.8005], ["Y", 0.7983, 0.3963, 0.6984], ["O", 0.6435, 0.6995, 0.849], ["O", 0.1653, 0.7636, 0.784], ["O", 0.4104, 0.4295, 0.6729], ["Y", 0.9702, 0.3619, 0.8192], ["O", 0.6077, 0.5708, 0.7827], ["O", 0.6496, 0.1991, 0.9058], ["O", 0.1722, 0.3177, 0.9636], ["O", 0.516, 0.3796, 0.8881], ["O", 0.9699, 0.8137, 0.9103], ["O", 0.3419, 0.1852, 0.6225], ["Y", 0.0007, 0.3313, 0.645], ["O", 0.9878, 0.5269, 0.7269], ["Y", 0.6975, 0.1301, 0.7596], ["O", 0.331, 0.6674, 0.9612], ["Y", 0.0836, 0.8976, 0.7649], ["O", 0.1448, 0.8124, 0.9607], ["In", 0.1263, 0.8985, 0.7009], ["O", 0.6751, 0.3298, 0.9628], ["O", 0.3572, 0.5166, 0.9144], ["In", 0.181, 0.1568, 0.9436], ["Y", 0.3132, 0.3737, 0.8823], ["O", 0.3184, 0.9565, 0.8983], ["O", 0.6579, 0.2503, 0.7319], ["O", 0.5014, 0.9595, 0.6768], ["O", 0.7908, 0.5136, 0.9071], ["In", 0.5292, 0.8122, 0.7008], ["In", 0.1685, 0.6081, 0.7006], ["O", 0.4979, 0.2814, 0.7917], ["Y", 0.8139, 0.8341, 0.6417], ["O", 0.7465, 0.8827, 0.6874], ["In", 0.368, 0.8455, 0.7632], ["O", 0.2788, 0.1016, 0.6863], ["O", 0.2245, 0.056, 0.8376], ["Y", 0.5291, 0.3626, 0.645], ["O", 0.0022, 0.4981, 0.6725], ["O", 0.1862, 0.3618, 0.6225], ["O", 0.5881, 0.2552, 0.6761], ["O", 0.7797, 0.9515, 0.808], ["O", 0.8923, 0.1434, 0.7408], ["O", 0.113, 0.617, 0.8367], ["In", 0.5132, 0.0176, 0.8836], ["O", 0.8135, 0.2134, 0.6786], ["Y", 0.423, 0.5577, 0.7575], ["Y", 0.1474, 0.9634, 0.8817], ["Y", 0.5797, 0.4048, 0.9342], ["O", 0.3684, 0.1984, 0.9596], ["O", 0.1823, 0.157, 0.9009], ["O", 0.3253, 0.6717, 0.62]]}, "structure_after_r2scan": {"lattice_angstrom": [[9.567, 5.524, 0.0], [-9.567, 5.524, 0.0], [0.0, 0.0, 48.201]], "sites_fractional": [["Ga", 0.0002, 0.5008, 0.5811], ["Ga", 0.1681, 0.8345, 0.5826], ["Ga", 0.9994, 0.0024, 0.582], ["Ga", 0.1701, 0.3376, 0.5834], ["Ga", 0.3333, 0.6687, 0.5812], ["Ga", 0.3369, 0.1719, 0.5838], ["Ga", 0.5051, 0.5066, 0.5817], ["Ga", 0.6635, 0.8375, 0.5825], ["Ga", 0.4951, 0.9976, 0.5812], ["Ga", 0.6698, 0.3327, 0.5826], ["Ga", 0.8323, 0.6656, 0.5817], ["Ga", 0.835, 0.1672, 0.5819], ["N", 0.1672, 0.6697, 0.5686], ["N", 0.3304, 0.0032, 0.5691], ["N", 0.1689, 0.17, 0.57], ["N", 0.3354, 0.5023, 0.569], ["N", 0.4978, 0.8339, 0.5679], ["N", 0.5026, 0.3363, 0.5697], ["N", 0.6696, 0.6723, 0.5686], ["N", 0.8341, 0.0014, 0.5685], ["N", 0.6657, 0.1644, 0.5689], ["N", 0.8325, 0.4999, 0.5684], ["N", 0.0015, 0.8344, 0.5694], ["N", 0.0028, 0.3344, 0.5688], ["Ga", 0.1669, 0.6675, 0.5282], ["Ga", 0.3326, 0.0006, 0.5285], ["Ga", 0.1673, 0.1674, 0.529], ["Ga", 0.3334, 0.5, 0.5284], ["Ga", 0.5001, 0.8334, 0.528], ["Ga", 0.5003, 0.3334, 0.5288], ["Ga", 0.6672, 0.6678, 0.5283], ["Ga", 0.8333, 0.0001, 0.5283], ["Ga", 0.6667, 0.1664, 0.5284], ["Ga", 0.8328, 0.4998, 0.5282], ["Ga", 0.0004, 0.8335, 0.5286], ["Ga", 0.0007, 0.3332, 0.5284], ["N", 0.0, 0.5, 0.5149], ["N", 0.1667, 0.8333, 0.5149], ["N", 0.0, 0.0, 0.5149], ["N", 0.1667, 0.3333, 0.5149], ["N", 0.3333, 0.6667, 0.5149], ["N", 0.3333, 0.1667, 0.5149], ["N", 0.5, 0.5, 0.5149], ["N", 0.6667, 0.8333, 0.5149], ["N", 0.5, 0.0, 0.5149], ["N", 0.6667, 0.3333, 0.5149], ["N", 0.8333, 0.6667, 0.5149], ["N", 0.8333, 0.1667, 0.5149], ["Ga", 0.0, 0.5, 0.4743], ["Ga", 0.1667, 0.8333, 0.4743], ["Ga", 0.0, 0.0, 0.4743], ["Ga", 0.1667, 0.3333, 0.4743], ["Ga", 0.3333, 0.6667, 0.4743], ["Ga", 0.3333, 0.1667, 0.4743], ["Ga", 0.5, 0.5, 0.4743], ["Ga", 0.6667, 0.8333, 0.4743], ["Ga", 0.5, 0.0, 0.4743], ["Ga", 0.6667, 0.3333, 0.4743], ["Ga", 0.8333, 0.6667, 0.4743], ["Ga", 0.8333, 0.1667, 0.4743], ["N", 0.1667, 0.6667, 0.4611], ["N", 0.3333, 1.0, 0.4611], ["N", 0.1667, 0.1667, 0.4611], ["N", 0.3333, 0.5, 0.4611], ["N", 0.5, 0.8333, 0.4611], ["N", 0.5, 0.3333, 0.4611], ["N", 0.6667, 0.6667, 0.4611], ["N", 0.8333, 1.0, 0.4611], ["N", 0.6667, 0.1667, 0.4611], ["N", 0.8333, 0.5, 0.4611], ["N", 0.0, 0.8333, 0.4611], ["N", 1.0, 0.3333, 0.4611], ["Ga", 0.1667, 0.6667, 0.4205], ["Ga", 0.3333, 1.0, 0.4205], ["Ga", 0.1667, 0.1667, 0.4205], ["Ga", 0.3333, 0.5, 0.4205], ["Ga", 0.5, 0.8333, 0.4205], ["Ga", 0.5, 0.3333, 0.4205], ["Ga", 0.6667, 0.6667, 0.4205], ["Ga", 0.8333, 1.0, 0.4205], ["Ga", 0.6667, 0.1667, 0.4205], ["Ga", 0.8333, 0.5, 0.4205], ["Ga", 0.0, 0.8333, 0.4205], ["Ga", 1.0, 0.3333, 0.4205], ["N", 0.0, 0.5, 0.4072], ["N", 0.1667, 0.8333, 0.4072], ["N", 0.0, 0.0, 0.4072], ["N", 0.1667, 0.3333, 0.4072], ["N", 0.3333, 0.6667, 0.4072], ["N", 0.3333, 0.1667, 0.4072], ["N", 0.5, 0.5, 0.4072], ["N", 0.6667, 0.8333, 0.4072], ["N", 0.5, 0.0, 0.4072], ["N", 0.6667, 0.3333, 0.4072], ["N", 0.8333, 0.6667, 0.4072], ["N", 0.8333, 0.1667, 0.4072], ["Ga", 0.0, 0.5, 0.3666], ["Ga", 0.1667, 0.8333, 0.3666], ["Ga", 0.0, 0.0, 0.3666], ["Ga", 0.1667, 0.3333, 0.3666], ["Ga", 0.3333, 0.6667, 0.3666], ["Ga", 0.3333, 0.1667, 0.3666], ["Ga", 0.5, 0.5, 0.3666], ["Ga", 0.6667, 0.8333, 0.3666], ["Ga", 0.5, 0.0, 0.3666], ["Ga", 0.6667, 0.3333, 0.3666], ["Ga", 0.8333, 0.6667, 0.3666], ["Ga", 0.8333, 0.1667, 0.3666], ["N", 0.1667, 0.6667, 0.3533], ["N", 0.3333, 1.0, 0.3533], ["N", 0.1667, 0.1667, 0.3533], ["N", 0.3333, 0.5, 0.3533], ["N", 0.5, 0.8333, 0.3533], ["N", 0.5, 0.3333, 0.3533], ["N", 0.6667, 0.6667, 0.3533], ["N", 0.8333, 1.0, 0.3533], ["N", 0.6667, 0.1667, 0.3533], ["N", 0.8333, 0.5, 0.3533], ["N", 0.0, 0.8333, 0.3533], ["N", 1.0, 0.3333, 0.3533], ["H", 0.3333, 1.0, 0.3321], ["H", 0.1667, 0.1667, 0.3321], ["H", 0.3333, 0.5, 0.3321], ["H", 0.5, 0.8333, 0.3321], ["H", 0.6667, 0.6667, 0.3321], ["H", 0.6667, 0.1667, 0.3321], ["H", 0.8333, 0.5, 0.3321], ["H", 0.0, 0.8333, 0.3321], ["H", 1.0, 0.3333, 0.3321], ["Ga", 0.9972, 0.4975, 0.9999], ["Ga", 0.1586, 0.8281, 0.9988], ["Ga", 0.9984, 0.9965, 0.0009], ["Ga", 0.1669, 0.3285, 0.0017], ["Ga", 0.3291, 0.6638, 0.0003], ["Ga", 0.3402, 0.1696, 0.9979], ["Ga", 0.5003, 0.5016, 0.0005], ["Ga", 0.6665, 0.8337, 0.0003], ["Ga", 0.4968, 0.9964, 0.9999], ["Ga", 0.6675, 0.332, 0.0005], ["Ga", 0.8286, 0.6621, 0.0002], ["Ga", 0.8392, 0.166, 0.999], ["N", 0.1642, 0.6652, 0.0133], ["N", 0.3295, 0.9976, 0.0119], ["N", 0.1693, 0.1619, 0.013], ["N", 0.3324, 0.4991, 0.0135], ["N", 0.4976, 0.8304, 0.013], ["N", 0.5015, 0.3344, 0.0132], ["N", 0.6662, 0.6673, 0.0138], ["N", 0.8335, 0.9988, 0.0135], ["N", 0.6672, 0.1633, 0.0125], ["N", 0.8322, 0.4983, 0.0135], ["N", 0.9956, 0.829, 0.0134], ["N", 0.0013, 0.333, 0.0135], ["Ga", 0.1663, 0.6667, 0.0536], ["Ga", 0.3324, 0.9998, 0.053], ["Ga", 0.1675, 0.1657, 0.0537], ["Ga", 0.3335, 0.5003, 0.0539], ["Ga", 0.4998, 0.833, 0.0537], ["Ga", 0.4999, 0.3333, 0.0537], ["Ga", 0.667, 0.667, 0.054], ["Ga", 0.8333, 0.0001, 0.0539], ["Ga", 0.667, 0.1661, 0.0534], ["Ga", 0.8334, 0.5, 0.0539], ["Ga", 0.9995, 0.8325, 0.0538], ["Ga", 0.9998, 0.3334, 0.0538], ["N", 0.0, 0.5, 0.0672], ["N", 0.1667, 0.8333, 0.0672], ["N", 0.0, 0.0, 0.0672], ["N", 0.1667, 0.3333, 0.0672], ["N", 0.3333, 0.6667, 0.0672], ["N", 0.3333, 0.1667, 0.0672], ["N", 0.5, 0.5, 0.0672], ["N", 0.6667, 0.8333, 0.0672], ["N", 0.5, 0.0, 0.0672], ["N", 0.6667, 0.3333, 0.0672], ["N", 0.8333, 0.6667, 0.0672], ["N", 0.8333, 0.1667, 0.0672], ["Ga", 0.0, 0.5, 0.1078], ["Ga", 0.1667, 0.8333, 0.1078], ["Ga", 0.0, 0.0, 0.1078], ["Ga", 0.1667, 0.3333, 0.1078], ["Ga", 0.3333, 0.6667, 0.1078], ["Ga", 0.3333, 0.1667, 0.1078], ["Ga", 0.5, 0.5, 0.1078], ["Ga", 0.6667, 0.8333, 0.1078], ["Ga", 0.5, 0.0, 0.1078], ["Ga", 0.6667, 0.3333, 0.1078], ["Ga", 0.8333, 0.6667, 0.1078], ["Ga", 0.8333, 0.1667, 0.1078], ["N", 0.1667, 0.6667, 0.121], ["N", 0.3333, 1.0, 0.121], ["N", 0.1667, 0.1667, 0.121], ["N", 0.3333, 0.5, 0.121], ["N", 0.5, 0.8333, 0.121], ["N", 0.5, 0.3333, 0.121], ["N", 0.6667, 0.6667, 0.121], ["N", 0.8333, 1.0, 0.121], ["N", 0.6667, 0.1667, 0.121], ["N", 0.8333, 0.5, 0.121], ["N", 0.0, 0.8333, 0.121], ["N", 1.0, 0.3333, 0.121], ["Ga", 0.1667, 0.6667, 0.1616], ["Ga", 0.3333, 1.0, 0.1616], ["Ga", 0.1667, 0.1667, 0.1616], ["Ga", 0.3333, 0.5, 0.1616], ["Ga", 0.5, 0.8333, 0.1616], ["Ga", 0.5, 0.3333, 0.1616], ["Ga", 0.6667, 0.6667, 0.1616], ["Ga", 0.8333, 1.0, 0.1616], ["Ga", 0.6667, 0.1667, 0.1616], ["Ga", 0.8333, 0.5, 0.1616], ["Ga", 0.0, 0.8333, 0.1616], ["Ga", 1.0, 0.3333, 0.1616], ["N", 0.0, 0.5, 0.1749], ["N", 0.1667, 0.8333, 0.1749], ["N", 0.0, 0.0, 0.1749], ["N", 0.1667, 0.3333, 0.1749], ["N", 0.3333, 0.6667, 0.1749], ["N", 0.3333, 0.1667, 0.1749], ["N", 0.5, 0.5, 0.1749], ["N", 0.6667, 0.8333, 0.1749], ["N", 0.5, 0.0, 0.1749], ["N", 0.6667, 0.3333, 0.1749], ["N", 0.8333, 0.6667, 0.1749], ["N", 0.8333, 0.1667, 0.1749], ["Ga", 0.0, 0.5, 0.2155], ["Ga", 0.1667, 0.8333, 0.2155], ["Ga", 0.0, 0.0, 0.2155], ["Ga", 0.1667, 0.3333, 0.2155], ["Ga", 0.3333, 0.6667, 0.2155], ["Ga", 0.3333, 0.1667, 0.2155], ["Ga", 0.5, 0.5, 0.2155], ["Ga", 0.6667, 0.8333, 0.2155], ["Ga", 0.5, 0.0, 0.2155], ["Ga", 0.6667, 0.3333, 0.2155], ["Ga", 0.8333, 0.6667, 0.2155], ["Ga", 0.8333, 0.1667, 0.2155], ["N", 0.1667, 0.6667, 0.2288], ["N", 0.3333, 1.0, 0.2288], ["N", 0.1667, 0.1667, 0.2288], ["N", 0.3333, 0.5, 0.2288], ["N", 0.5, 0.8333, 0.2288], ["N", 0.5, 0.3333, 0.2288], ["N", 0.6667, 0.6667, 0.2288], ["N", 0.8333, 1.0, 0.2288], ["N", 0.6667, 0.1667, 0.2288], ["N", 0.8333, 0.5, 0.2288], ["N", 0.0, 0.8333, 0.2288], ["N", 1.0, 0.3333, 0.2288], ["H", 0.3333, 1.0, 0.25], ["H", 0.1667, 0.1667, 0.25], ["H", 0.3333, 0.5, 0.25], ["H", 0.5, 0.8333, 0.25], ["H", 0.6667, 0.6667, 0.25], ["H", 0.6667, 0.1667, 0.25], ["H", 0.8333, 0.5, 0.25], ["H", 0.0, 0.8333, 0.25], ["H", 1.0, 0.3333, 0.25], ["O", 0.2545, 0.3338, 0.7371], ["O", 0.8313, 0.6655, 0.6204], ["O", 0.5525, 0.1435, 0.85], ["In", 0.4952, 0.6717, 0.9394], ["O", 0.0941, 0.3945, 0.7833], ["In", 0.3074, 0.657, 0.8265], ["O", 0.5085, 0.5159, 0.9625], ["O", 0.8391, 0.1767, 0.62], ["O", 0.4905, 0.9923, 0.9612], ["O", 0.8771, 0.3592, 0.8625], ["In", 0.9852, 0.6511, 0.6427], ["O", 0.7012, 0.9917, 0.8702], ["O", 0.8507, 0.1679, 0.961], ["O", 0.4734, 0.8195, 0.9098], ["O", 0.3455, 0.6457, 0.6769], ["In", 0.6759, 0.34, 0.8743], ["O", 0.4123, 0.689, 0.7898], ["O", 0.2319, 0.8081, 0.684], ["O", 0.6647, 0.3149, 0.6205], ["O", 0.9971, 0.9908, 0.962], ["O", 0.2617, 0.632, 0.7406], ["O", 0.2517, 0.9387, 0.738], ["O", 0.5158, 0.5189, 0.62], ["In", 0.394, 0.1, 0.8194], ["O", 0.446, 0.8332, 0.849], ["O", 0.6639, 0.7143, 0.909], ["O", 0.6623, 0.852, 0.6199], ["Y", 0.781, 0.6609, 0.8782], ["In", 0.3555, 0.5224, 0.6416], ["Y", 0.9834, 0.0003, 0.8231], ["In", 0.0901, 0.5117, 0.8763], ["Y", 0.6494, 0.1302, 0.643], ["O", 0.9947, 0.9943, 0.6206], ["Y", 0.6365, 0.0102, 0.8253], ["O", 0.471, 0.9884, 0.793], ["In", 0.0704, 0.2257, 0.7597], ["O", 0.4723, 0.9861, 0.619], ["O", 0.961, 0.1704, 0.8411], ["In", 0.6675, 0.4248, 0.8], ["Y", 0.1423, 0.4571, 0.9387], ["O", 0.171, 0.8326, 0.6233], ["Y", 0.3107, 0.8361, 0.9365], ["O", 0.6667, 0.832, 0.9617], ["O", 0.8815, 0.4921, 0.7931], ["Y", 0.4537, 0.066, 0.7051], ["In", 0.8306, 0.828, 0.941], ["In", 0.9581, 0.6295, 0.9363], ["In", 0.9618, 0.667, 0.8222], ["In", 0.251, 0.2678, 0.6962], ["O", 0.2574, 0.4978, 0.8549], ["In", 0.6771, 0.1563, 0.9464], ["O", 0.9979, 0.8358, 0.6657], ["O", 0.9396, 0.8214, 0.7282], ["O", 0.079, 0.0729, 0.7819], ["In", 0.5594, 0.7671, 0.8772], ["O", 0.9941, 0.4945, 0.9617], ["O", 0.5625, 0.6662, 0.7256], ["In", 0.169, 0.0153, 0.6414], ["O", 0.9614, 0.8129, 0.8525], ["O", 0.7337, 0.5445, 0.683], ["O", 0.7506, 0.5083, 0.8409], ["In", 0.8721, 0.1814, 0.8813], ["O", 0.125, 0.632, 0.9111], ["O", 0.0572, 0.3294, 0.8994], ["In", 0.8665, 0.0875, 0.6978], ["O", 0.8142, 0.6514, 0.9615], ["O", 0.0588, 0.2085, 0.6803], ["O", 0.999, 0.5014, 0.6187], ["In", 0.6775, 0.7249, 0.8058], ["In", 0.0541, 0.545, 0.7646], ["In", 0.7497, 0.6981, 0.7083], ["O", 0.5167, 0.9254, 0.7341], ["O", 0.899, 0.7834, 0.7978], ["In", 0.3478, 0.8228, 0.6458], ["O", 0.7558, 0.2006, 0.8001], ["Y", 0.7819, 0.3815, 0.6988], ["O", 0.631, 0.6844, 0.8482], ["O", 0.1446, 0.7453, 0.7841], ["O", 0.3994, 0.4152, 0.6727], ["Y", 0.947, 0.343, 0.8193], ["O", 0.593, 0.5537, 0.7814], ["O", 0.6764, 0.1806, 0.9035], ["O", 0.1658, 0.3138, 0.9637], ["O", 0.4995, 0.3571, 0.8891], ["O", 0.9567, 0.8031, 0.9102], ["O", 0.3414, 0.1804, 0.6231], ["Y", 0.9986, 0.3349, 0.6449], ["O", 0.9725, 0.5182, 0.7263], ["Y", 0.6777, 0.1082, 0.7593], ["O", 0.319, 0.6588, 0.961], ["Y", 0.0632, 0.8817, 0.7656], ["O", 0.1362, 0.8065, 0.9607], ["In", 0.1135, 0.8843, 0.7019], ["O", 0.6638, 0.3239, 0.962], ["O", 0.3454, 0.4993, 0.9146], ["In", 0.1699, 0.1507, 0.9436], ["Y", 0.2978, 0.3566, 0.8824], ["O", 0.3171, 0.9587, 0.8995], ["O", 0.6381, 0.2255, 0.7306], ["O", 0.5194, 0.9523, 0.6753], ["O", 0.7766, 0.5005, 0.907], ["In", 0.5214, 0.7974, 0.7003], ["In", 0.162, 0.6076, 0.7008], ["O", 0.4737, 0.2693, 0.7954], ["Y", 0.8078, 0.8279, 0.6417], ["O", 0.745, 0.8722, 0.6872], ["In", 0.3476, 0.8298, 0.7634], ["O", 0.2586, 0.0858, 0.6856], ["O", 0.2072, 0.0441, 0.8384], ["Y", 0.5363, 0.3661, 0.6463], ["O", 0.9982, 0.5117, 0.6721], ["O", 0.1784, 0.357, 0.6221], ["O", 0.5733, 0.2339, 0.6755], ["O", 0.759, 0.9341, 0.8051], ["O", 0.8763, 0.1332, 0.74], ["O", 0.0971, 0.599, 0.8362], ["In", 0.5062, 0.0006, 0.8842], ["O", 0.8151, 0.2185, 0.6777], ["Y", 0.4093, 0.5429, 0.7568], ["Y", 0.1376, 0.9513, 0.8824], ["Y", 0.562, 0.3995, 0.9352], ["O", 0.3607, 0.1969, 0.9591], ["O", 0.1657, 0.1429, 0.9008], ["O", 0.3282, 0.6675, 0.6197]]}, "definitions": "The barrier for holes is the channel's valence edge less the insulator's, and that for electrons is the insulator's conduction edge less the channel's. By our own rule, the glass's valence edge passes over one filled level for every 20 anions, which in oxides usually puts it 0.2 to 0.7 eV under the highest, and with nitrogen can put it further. Its conduction edge passes over up to as many empty levels that are spread over fewer than ten atoms.", "run_times": ["r²SCAN and HSE06 on the channel's crystal (4 atoms): 11 s on 16 vCPUs (Intel Xeon).", "melt, quench and vibrations of the glass with PET-MAD, 6 runs (105 atoms): 1,404 to 2,245 s each on 4 vCPUs (AMD EPYC).", "r²SCAN relaxation of the glass in the DFT code, 6 runs (105 atoms): 129 to 662 s each on 16 vCPUs (AMD EPYC, Intel Xeon).", "levels of the glass in the DFT code, once with HSE06 and twice with dielectric-dependent PBE0, 6 runs (105 atoms): 390 to 559 s each on 16 vCPUs (Intel Xeon).", "melt and quench of the insulator on the channel with PET-MAD, 10 runs (292 atoms): 1,237 to 1,645 s each on 16 vCPUs (AMD EPYC).", "r²SCAN relaxation of the stack in the DFT code, 10 runs (382 atoms): 281 to 666 s each on 16 vCPUs (AMD EPYC, Intel Xeon)."]}